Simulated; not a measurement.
{"film": "amorphous In–Ga–Zn oxide (In:Ga:Zn = 2:2:1)", "defect": "one added F", "series": "Added F atoms in amorphous In–Ga–Zn oxide (In:Ga:Zn = 2:2:1), from site to site", "method": "Plane-wave PAW DFT in our DFT code, at the one k-point (¼, ¼, ¼) and at the film's own fixed lattice. r²SCAN found the structures, with the middle of a smooth cutoff at 330 eV in the searches and then at 540 eV. HSE06, DD-PBE0 and HISS are single points at those structures, at 510 eV. DD-PBE0 has 1/ε∞ = 0.278 of exact exchange, by the film's calculated ε∞, and HISS is a double range-separated hybrid. An even number of electrons was relaxed without spin, and then tested for a lower magnetic state in r²SCAN, but not in the hybrids. \"HSE06, relaxed\" is no single point, but has each structure converged again in HSE06. At each charge DFT relaxed starting structures about the site. Where a first round of those gave a form of the wanted sort, with an even number of electrons, a learned potential proposed more. The lowest form of that sort was taken, which needn't be the lowest in the cell. Where hops were searched, it then settled, step by step, into any lower minimum that it reaches with its charge kept, either over less than 0.2 eV or, if that minimum is no hop away, by a way no higher than its lowest hop. The film wasn't annealed about it. Only the ion F⁻ was searched, between the film's atoms or in the place of an O that it pushes out. The first starts lay within about 3.5 Å of the chosen O, and were followed wherever they relaxed to. A formation energy has the Fermi level at the same method's conduction edge, counts F from ½F₂ at rest, and has Kumagai and Oba's correction for a charge's images. The edges are from a 2×2×2 mesh through Γ. Electrons that spread over more than a quarter of the atoms are the band's, and give no value. Atoms' charges and spins, lengths and harmonic wavenumbers are r²SCAN's, the last with all but the defect's own atoms held. A free energy adds the ideal gases, those atoms' modes and an O₂'s spin states, less the chosen O's three modes for each O of the film that those atoms include or replace, and no other change in the film's vibrations or edges. To see whether the glass itself had relaxed, each of r²SCAN's forms was undone and relaxed, which can miss a gain. A form one hop away wasn't, and may include one. It's the end of a hop that was recorded, and others may end lower. In, Ga and Zn count as bonded to O, F or N within 2.65, 2.35 and 2.5 Å, and to Cl within 0.35 more. Two anions are bonded within 2.1 Å, or 2.3 with Cl. A metal's count of O leaves out an added O₂. Its bond to O is broken or made if it passes that length by 0.15 Å on both sides. Coordinates are in Å from the middle of the defect's anions, or from the O that has most of a lone hole, as are a form's distances to the chosen site and to other forms. The film's change leaves out any atom that is added or taken out, with its bonds.", "film's_making": "The film is modelled by 8 cubic, periodic and stoichiometric cells of 168 atoms, with no surface and no hydrogen of their own. A learned potential cooled each from a melt, at 10 K/ps from 1,900 to 700 K, at no pressure. r²SCAN relaxed the cells to zero pressure, though a cube keeps a shear stress of about 1 GPa, and aged them: it put a vacancy (neutral, and +2) or a proton at each O, or a hydride beside each metal atom, relaxed, undid that and relaxed again, and kept any form that was over 0.04 eV lower with no O–O or metal–metal bond. A wider search can still find lower ones. A sputtered or ALD film isn't made so, and its structure may differ.", "known_errors": "At 30 sites of ten such defects in three compositions, r²SCAN's search was repeated with up to twice the starts and other random shakes. Of their 55 forms, 51 kept their energy within 0.05 eV. The other four differed by 0.3 to 0.5 eV (20 to 35% of r²SCAN's mean gap), two each way, so a search can miss a lower form. In cells four times as large, relaxed again in r²SCAN at the lower cutoff and with no new search, 55 formation energies moved by 0.13 eV, and 39 levels by 0.12 (root mean squares; both about 9% of that gap). Those of charged added O, of two holes and of two trapped electrons moved by up to 0.5. At the same structures, 16 r²SCAN levels differed in VASP by 0.04 eV, and 47 formation energies by 0.08 (root mean squares; 3 and 6% of that gap).", "lab_check": "No energy or level of this defect in an amorphous film was compared with a measurement, so those and their trends with composition are unchecked. In crystals, the enthalpies of making ZnF₂ and GaF₃ from their metals' oxides and F₂, with O₂ given off, were compared with measured ones, at 298 K and with r²SCAN's harmonic modes. HSE06's were 2.5% off (0.05 eV for each F; a root mean square), within our bar of 0.2 eV, r²SCAN's and DD-PBE0's 3%, and HISS's 6%. HSE06's gap of amorphous InGaZnO₄ is 21% under measured ones, and DD-PBE0's and HISS's are 8 to 9% over.", "cell": {"atoms": "In28 Ga28 Zn14 O98", "side_Å": 13.07, "film's_density_g/cm³": 5.88}, "site": "cell 4, site 80, an O that was chosen at random, apart from its cell's others", "cell's_gap_eV": {"r²SCAN": 1.61, "HSE06": 2.73, "DD-PBE0": 3.7, "HISS": 3.65, "HSE06, relaxed": 2.79}, "calculated_static_permittivity_in_the_correction": 12.5, "charges": [{"charge": "−1", "starting_structures": "54", "it_is": "a fluoride ion", "its_anions": [{"atom": "F", "its_metals_(and_how_many_O_each_has)": "Zn at 2.05 Å (4 O), In at 2.25 Å (5 O), In at 2.30 Å (5 O)", "Bader_charge_e": -0.8}], "from_the_chosen_site_Å": 6.21, "film's_change": {"furthest_move": "O by 0.37 Å"}, "atoms_within_3.5_Å_xyz": "F 0.00 0.00 0.00; Zn 0.04 -0.12 2.05; In -1.90 -1.21 -0.04; In -0.79 1.74 -1.28; O 1.23 2.16 -1.16; O -0.69 -2.44 1.16; O -2.22 0.18 1.68; O -2.46 0.48 -1.22; O 0.73 1.83 2.16; O 1.77 -1.20 2.11; Zn 1.95 2.40 0.62; O 2.35 -1.04 -1.87; O -0.32 0.51 -3.13; O -1.51 2.83 0.47; O -1.50 -2.10 -1.98; Ga 2.28 -2.25 0.71; Ga 1.50 0.11 -2.92", "its_own_atoms'_wavenumbers_cm⁻¹": [329, 298, 226], "formation_energy_eV": {"r²SCAN": -3.92, "HSE06": -3.84, "DD-PBE0": -4.29, "HISS": -4.46, "HSE06, relaxed": -3.89}, "of_which_the_images'_correction_in_r²SCAN_eV": 0.11, "to_add_for_a_free_energy_eV": {"against": "1 bar of F₂", "100 °C": 0.33, "250 °C": 0.45}}], "note_on_the_runs": "A run of rough relaxations has up to four, with the time of all and the steps of the longest.", "run_times": ["rough r²SCAN relaxations of a search, in our DFT code, 16 runs (168 to 169 atoms): 74 to 1,665 s each on 4 vCPUs (AMD EPYC, Intel Xeon).", "relaxations with a learned potential, and not DFT (169 atoms): 6 s on one shared H100.", "r²SCAN relaxation and single point, in our DFT code (169 atoms): 352 s on 8 vCPUs (Intel Xeon).", "single points in HSE06, DD-PBE0, HISS, with the search for lower states, in our DFT code (169 atoms): 55 s on one H100.", "HSE06 relaxation and single point, in our DFT code (169 atoms): 24 s on one H100.", "r²SCAN force constants by finite differences, in our DFT code, 2 runs (168 to 169 atoms): 197 to 267 s each on 8 vCPUs (AMD EPYC).", "the molecule F₂ in each method, with its modes, in our DFT code (2 atoms): 147 s on 8 vCPUs (AMD EPYC).", "rough r²SCAN relaxations of a search, in our DFT code (168 atoms): 49 s on 8 vCPUs (AMD EPYC).", "r²SCAN relaxation and single point, in our DFT code (168 atoms): 19 s on one H200.", "single points in HSE06, DD-PBE0, HISS, with the search for lower states, in our DFT code (168 atoms): 63 s on one H200.", "HSE06 relaxation and single point, in our DFT code (168 atoms): 26 s on one H200.", "single points in r²SCAN, HSE06, DD-PBE0, HISS, with the search for lower states, in our DFT code (168 atoms): 133 s on one H200.", "single points in HSE06, with the search for lower states, in our DFT code (168 atoms): 43 s on one H200."]}